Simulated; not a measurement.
{"formula": "Ca7Pd4Sn13", "space_group": "P4/m", "property": "relaxed structure and formation energy", "method": {"name": "r²SCAN", "program": "dft", "known_error": "On alloys and other crystals with few anions or none in our tests, it missed measured formation enthalpies by 0.05 eV per atom and volumes by 1.5% on average. Its competing phases and elements may have used any of our builds. Put on one zero, their energies agreed within 0.13 meV per atom in nine of ten, but about one magnetic run in fifty ended in another state."}, "notes": ["A learned potential took the relaxation's first steps, and DFT finished it. No distortion of lower symmetry was looked for, except any that an order of spins or orbitals brings, so the crystal may be unstable against one.", "The values with spin–orbit coupling rest on a further run, with no atom moved. All the others leave it out.", "The hull is built from a list of measured and predicted phases of these elements, in the same method. Most of those were relaxed by a learned potential and then loosely by DFT, which in a few left the potential's cell as it was.", "In our tests the cohesive energies of 22 transition metals missed by 0.4 eV per atom on average, and a compound carries its elements' errors in proportion.", "The states at the Fermi level are averaged over about 0.1 eV.", "A label such as Ca1 counts that element's sites, in the structure's order.", "The formation energy is relative to fcc Ca, fcc Pd (ferromagnetic in r²SCAN, unlike the real metal; the moments lower that metal by about 10 meV per Pd atom) and grey Sn.", "Our list of phases has no other structure of this formula, so none was compared.", "r²SCAN puts grey tin, the reference for Sn, about 0.1 eV per atom too far below white tin, the metal (against the real difference in Mehl et al., arXiv:2010.07168). So a metal's formation energy can be about 0.1 eV too high for each Sn atom, as our fit to measured intermetallics also finds, with a wide scatter. That changes its energy above the hull only where elemental Sn is a competing phase."], "values": {"formation_energy_eV_per_atom": -0.636, "energy_above_hull_meV_per_atom": 20, "cohesive_energy_eV_per_atom": 3.69, "band_gap_eV": 0.0, "states_at_fermi_level_per_eV_per_atom": 0.39, "unenhanced_sommerfeld_coefficient_mJ_per_K2_per_mol_of_atoms": 0.92, "density_g_per_cm3": 6.12, "volume_Å3_per_atom": 25.45, "magnetic_order": "none", "formation_energy_with_spin_orbit_eV_per_atom": -0.635, "band_gap_with_spin_orbit_eV": 0.0, "states_at_fermi_level_with_spin_orbit_per_eV_per_atom": 0.38, "dimensions_of_bonding": 3, "is_polar": false, "nearest_neighbours_Å": {"Pd–Sn": 2.64, "Sn–Sn": 2.83, "Ca–Sn": 3.21}, "neighbours": {"Ca1": "12 Sn (8 at 3.25 and 4 at 3.52 Å) and 4 Pd at 3.51 Å", "Ca2": "10 Sn (4 at 3.45, 4 at 3.63 and 2 at 3.71 Å) and 4 Pd at 3.67 Å", "Ca3": "9 Sn at 3.21 to 3.57 Å, 2 Pd at 3.43 Å and 2 Ca at 3.82 Å", "Pd": "5 Sn at 2.64 to 2.71 Å and 5 Ca (2 at 3.43, 1 at 3.51 and 2 at 3.67 Å)", "Sn1": "4 Sn at 3.18 Å and 8 Ca at 3.57 Å", "Sn2": "2 Pd at 2.67 and 2.71 Å, 5 Sn (1 at 2.83, 2 at 3.38 and 2 at 3.46 Å) and 5 Ca (2 at 3.46, 1 at 3.52 and 2 at 3.63 Å) [distorted cuboctahedron]", "Sn3": "1 Pd at 2.66 Å, 2 Sn at 2.83 and 3.18 Å and 6 Ca (2 at 3.21, 2 at 3.34 and 2 at 3.45 Å)", "Sn4": "2 Pd at 2.64 Å (124° apart), 6 Sn (2 at 3.21, 2 at 3.38 and 2 at 3.46 Å) and 4 Ca (2 at 3.25, 1 at 3.42 and 1 at 3.71 Å)"}, "lowest_mixture_of_other_formulas": [{"formula": "CaPdSn2", "space_group": "Cmcm", "share_of_atoms": 0.667, "formation_energy_eV_per_atom": -0.685, "structure_is_from": "the Materials Project"}, {"formula": "CaSn2", "space_group": "R-3m", "share_of_atoms": 0.25, "formation_energy_eV_per_atom": -0.548, "structure_is_by_analogy": true}, {"formula": "CaSn", "space_group": "Cmcm", "share_of_atoms": 0.083, "formation_energy_eV_per_atom": -0.75, "structure_is_from": "the Materials Project"}], "energy_above_that_mixture_meV_per_atom": 20}, "structure": {"cell": {"a": 11.438, "c": 4.669}, "sites": [["Ca", "1a", 0, 0, 0], ["Ca", "2f", 0, 0.5, 0.5], ["Ca", "4k", 0.3335, 0.3326, 0.5], ["Pd", "4j", 0.1185, 0.7172, 0], ["Sn", "1c", 0.5, 0.5, 0], ["Sn", "4j", 0.115, 0.2855, 0], ["Sn", "4j", 0.2217, 0.5086, 0], ["Sn", "4k", 0.0732, 0.8157, 0.5]], "relaxed_in": "r²SCAN", "before_relaxation": {"source": "a guess, made by putting other elements into another crystal's structure, and relaxing or resizing it with learned potentials", "space_group": "P4/m", "cell": {"a": 11.44, "c": 4.702}, "sites": [["Ca", "1a", 0, 0, 0], ["Ca", "2f", 0, 0.5, 0.5], ["Ca", "4k", 0.329, 0.3305, 0.5], ["Pd", "4j", 0.1216, 0.721, 0], ["Sn", "1c", 0.5, 0.5, 0], ["Sn", "4j", 0.1128, 0.289, 0], ["Sn", "4j", 0.2233, 0.5113, 0], ["Sn", "4k", 0.065, 0.8112, 0.5]]}}, "notes_on_the_results": {"notes": ["No moments survive from a start with parallel spins."]}, "run_times": {"relaxation_and_ground_state": ["The learned potential PET-MAD, first guess at the structure, which DFT may not use (24 atoms): 9 s on 4 vCPUs (AMD EPYC).", "r²SCAN single point (24 atoms, 16 k-points, spin-polarised): 23 s on 4 vCPUs (AMD EPYC).", "r²SCAN single point, 3 runs (24 atoms): from 24 s (144 k-points) to 38 s (72 k-points, spin-polarised, light settings) on 16 vCPUs (Intel Xeon), summing to 95 s.", "r²SCAN relaxation (24 atoms, 72 k-points, 5 steps): 85 s on 16 vCPUs (Intel Xeon).", "r²SCAN single point with band energies (24 atoms, 80 k-points, bands at 69 k-points): 75 s on 16 vCPUs (Intel Xeon).", "r²SCAN single point with density of states (24 atoms, 32 k-points, 256-point k-mesh for the density of states): 26 s on 16 vCPUs (Intel Xeon).", "r²SCAN+SOC single point with density of states (24 atoms, 32 k-points, 256-point k-mesh for the density of states): 2.5 min on 16 vCPUs (Intel Xeon).", "Together these used 2.0 vCPU-hours."]}}